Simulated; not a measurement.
{"formula": "C8H11N3O3S", "space_group": "P-1", "property": "band gap", "method": {"name": "HSE06, without phonons or spin–orbit coupling, but for the values that name the coupling", "program": "dft", "known_error": "In our tests on crystals of molecules or rare-gas atoms, HSE06's gap was 2 to 4.6 eV narrower than our G₀W₀'s and 3.8 narrower than one measured band gap, though 0.3 above one edge of absorption."}, "notes": ["HSE06's band edges were sought on its k-mesh, at points where the ground state's bands lie at or near their edges, and where its own levels pointed to a narrower gap. So a place that symmetry doesn't fix is usually taken from those bands, and is only rough.", "Coordinates of k are in the reciprocal axes of the conventional cell."], "caution": "The crystal's structure or ground state is in some doubt; see the notes after the results.", "values": {"band_gap_eV": 4.72, "gap_type": "indirect", "valence_top_at": "zone-boundary point k = (0, 0.5, 0)", "conduction_bottom_at": "near k = (0.11, 0.29, 0.42)", "least_direct_gap_eV": 4.76, "least_direct_gap_at": "near k = (0.03, 0.43, 0.17)", "band_gap_with_spin_orbit_eV": 4.72}, "structure": {"cell": {"a": 7.654, "b": 7.914, "c": 9.082, "alpha": 77.35, "beta": 96.24, "gamma": 111.14}, "sites": [["C", "2i", -0.0053, -0.0088, 0.2065], ["C", "2i", 0.0721, 0.7318, 0.1867], ["C", "2i", 0.131, 0.9089, 0.2189], ["C", "2i", 0.1871, 0.1015, 0.8389], ["C", "2i", 0.2281, 0.2744, 0.8734], ["C", "2i", 0.2723, 0.0911, 0.4757], ["C", "2i", 0.3333, 0.0251, 0.2351], ["C", "2i", 0.4291, 0.7388, 0.6505], ["H", "2i", 0.0341, 0.1299, 0.2279], ["H", "2i", 0.1547, -0.0386, 0.4849], ["H", "2i", 0.2107, 0.5591, 0.9639], ["H", "2i", 0.2207, 0.2061, 0.4614], ["H", "2i", 0.2957, 0.0411, 0.851], ["H", "2i", 0.3408, 0.7497, 0.7312], ["H", "2i", 0.3668, 0.3501, 0.9142], ["H", "2i", 0.3583, 0.0895, 0.5795], ["H", "2i", 0.3861, 0.7659, -0.0078], ["H", "2i", 0.3639, 0.7501, 0.5379], ["H", "2i", 0.4468, 0.6041, 0.6806], ["O", "2i", 0.1058, 0.4091, 0.2376], ["O", "2i", 0.3778, 0.6719, 0.3035], ["O", "2i", 0.4379, 0.043, 0.1333], ["N", "2i", 0.1012, 0.3566, 0.8592], ["N", "2i", 0.3026, 0.6344, 0.0373], ["N", "2i", 0.3883, 0.1152, 0.3506], ["S", "2i", 0.2242, 0.6002, 0.202]], "relaxed_in": "r²SCAN+rVV10", "starting_structure": "a measured one from the Crystallography Open Database"}, "ground_state": {"method": "r²SCAN+rVV10", "program": "dft", "energy_above_hull_meV_per_atom": 235, "band_gap_eV": 3.75, "magnetic_order": "none"}, "notes_on_the_results": {"notes": ["Spin–orbit coupling doesn't change the gap in r²SCAN on this structure, and so is taken not to change HSE06's.", "The remaining notes are on the crystal's structure and ground state.", "The crystal's relaxation moved far from the starting structure.", "Its volume ends 10% smaller than in the measured structure from which it began. The calculation leaves out thermal and zero-point expansion."]}, "run_times": {"this_property": ["HSE06 single point with band energies (52 atoms, 12 k-points, bands at 9 k-points): 54 s on 16 vCPUs (Intel Xeon).", "r²SCAN single point, 2 runs (52 atoms): 17 s (3×3×3 k-mesh) and 22 s (80 k-points) on 16 vCPUs (Intel Xeon).", "r²SCAN single point with band energies, 2 runs (52 atoms, 3×3×3 k-mesh): 25 s (bands at 108 k-points) and 35 s (bands at 69 k-points) on 16 vCPUs (Intel Xeon).", "r²SCAN+SOC single point with band energies (52 atoms, 3×3×3 k-mesh, with a search for the band edges over many further k-points): 31 s on 16 vCPUs (Intel Xeon).", "Together these used 49 vCPU-minutes.", "Of these, the runs added for a study of the band edges with spin–orbit coupling (methods run: r²SCAN, r²SCAN+SOC) used 35 vCPU-minutes.", "A calculation may also rest on runs that weren't added for it."]}}